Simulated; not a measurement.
{"material": "amorphous La₀.₇Zr₀.₃O₁.₆₅ on monolayer WS₂", "family": "amorphous insulators on monolayer channels", "design": {"channel": "WS2", "host": "La", "guest": "Zr", "share": 0.3, "nitrogen": 0}, "what": "one periodic stack of amorphous La₀.₇Zr₀.₃O₁.₆₅ and monolayer WS₂, with two interfaces", "formula": "La28W12Zr12H8O70S24", "method": "A stack is periodic, with one perfect trigonal prismatic sheet of 12 formula units between the two faces of a film of the insulator. The film was melted and quenched alone by the learned potential PET-MAD, with every mass set to 25 u, and four hydrogens on each face, which extra anions balance (two H₂O in an oxide). Restraints kept it within 21 Å, the anions apart, and each hydrogen on an anion near its face. That potential, with D3's dispersion, laid the sheet on the film and set the stack's height. Then r²SCAN+rVV10 relaxed its atoms for up to about eight steps at Γ, and r²SCAN at one other k-point lined up the sheet and the film's middle by the potentials at their atoms. The insulator's edges are medians over 6 cells of the glass alone, which PET-MAD quenched and r²SCAN relaxed. They are from PBE0 with 1/ε∞ of exact exchange, in one snapshot of PET-MAD's zero-point and 300 K vibrations. The sheet is cut from the 2H crystal, as r²SCAN+rVV10 relaxes that. Its edges are the free sheet's in HSE06, each moved as spin–orbit coupling moves r²SCAN's. The code is our DFT code, but for the crystal, the spin–orbit shifts and the glass's ε∞, which are VASP's.", "check_against_measurements": {"summary": "This method failed its check, against 20 barriers for holes by photoemission on MoS₂ and WS₂ of one or more layers. A change of insulator was 1.31 eV off (root mean square), where 0.5 was allowed and predicting no change gives 1.28. The values were 1.0 eV off, and the worst, one each of TiO₂ and ZnO, 2.5 eV. Three changes of channel on silica were 0.95 eV off, against 0.57. Six conduction edges by internal photoemission were from 0.4 eV too low to 1.4 eV too high. These figures are from before hydrogen was tethered to the anions in the melt. The channel's gap, which the barrier for electrons subtracts, is unchecked, as are the density, the permittivity and the bonds.", "properties": {}}, "caveats": ["The barriers rest on the dipoles of the film's faces, which the potential and the assumed amount of hydrogen set, and the standard errors leave that out. The potential feels no long-range field, and nothing keeps a film unpolarised. So a stack's barriers are for the film's middle, between faces whose own can differ by 2 eV. An insulator that is grown on a sheet may meet it quite differently, and its screening of the sheet's gap isn't included.", "A stack has a gap if r²SCAN gives it over 0.3 eV at its one k-point. The others are averaged in, and the mean is unsound if they are the majority.", "By our own rule, a cell is partly crystallised if its cations' strongest Bragg peak is over half a perfect crystal's. Glassy ones have 0.15 to 0.4 of it, and some lie between.", "The hybrid's gaps of these glasses can miss those of real films by about 2 eV either way. Silica's is 9.9 eV against a measured 8.9 (Afanas'ev and Stesmans, 2000).", "The quick quench leaves defects in some films, such as molecules of water, or silicon with under four anions."], "caution": "Some of these results are doubtful; see the notes after them.", "this_stack": {"electron_barrier_ev": 2.885, "hole_barrier_ev": 0.489, "r2scan_gap_at_one_k_point_ev": 1.738}, "mean_of_all_stacks": {"electron_barrier_ev": 3.221, "hole_barrier_ev": 0.154, "percent_with_a_gap": 100.0}, "partly_crystallised": false, "strongest_bragg_peak_of_the_cations": 0.316, "closest_pair_across_without_hydrogen": {"atoms": "S–O", "angstrom": 2.59}, "hydrogens_on_no_anion": 0, "oxygens_with_two_or_more_hydrogens": 0, "quench_ps": 15.0, "structure_from_learned_potential": {"lattice_angstrom": [[10.97, 0.0, 0.0], [-5.485, 9.5, 0.0], [0.0, 0.0, 24.534]], "sites_fractional": [["W", 0.1303, 0.6559, 0.0414], ["S", 0.7943, 0.3218, 0.9792], ["S", 0.7975, 0.3212, 0.1061], ["W", 0.2952, 0.9875, 0.0426], ["S", 0.9624, 0.6543, 0.9782], ["S", 0.9645, 0.6566, 0.1058], ["W", 0.1298, 0.1553, 0.0419], ["S", 0.7954, 0.8213, 0.9782], ["S", 0.7969, 0.8228, 0.1053], ["W", 0.2974, 0.489, 0.0414], ["S", 0.9634, 0.1565, 0.9778], ["S", 0.9644, 0.1573, 0.1044], ["W", 0.4633, 0.8213, 0.0418], ["S", 0.13, 0.489, 0.9769], ["S", 0.131, 0.4894, 0.1044], ["W", 0.4626, 0.3212, 0.0439], ["S", 0.1297, 0.9892, 0.9785], ["S", 0.1284, 0.9887, 0.1059], ["W", 0.6287, 0.6555, 0.0427], ["S", 0.2978, 0.3204, 0.9792], ["S", 0.2951, 0.3225, 0.1061], ["W", 0.7967, 0.9892, 0.0418], ["S", 0.4638, 0.6555, 0.9778], ["S", 0.462, 0.6547, 0.1055], ["W", 0.6302, 0.1552, 0.0427], ["S", 0.2979, 0.823, 0.9786], ["S", 0.2968, 0.8213, 0.1057], ["W", 0.7972, 0.4886, 0.043], ["S", 0.4624, 0.154, 0.9803], ["S", 0.4627, 0.1538, 0.1066], ["W", 0.9633, 0.8219, 0.0417], ["S", 0.6289, 0.4882, 0.9808], ["S", 0.6303, 0.4894, 0.1067], ["W", 0.9632, 0.3227, 0.0413], ["S", 0.6301, 0.9892, 0.9783], ["S", 0.6299, 0.9877, 0.1054], ["O", 0.8108, 0.4958, 0.3447], ["La", 0.9852, 0.5191, 0.5036], ["La", 0.2971, 0.188, 0.7464], ["Zr", 0.3472, 0.5301, 0.5396], ["O", 0.4078, 0.0305, 0.7519], ["Zr", 0.8039, 0.3274, 0.3878], ["O", 0.5634, 0.7682, 0.2268], ["O", 0.227, 0.7613, 0.7916], ["La", 0.0419, 0.2693, 0.8357], ["O", 0.8412, 0.4893, 0.7541], ["O", 0.1771, 0.3012, 0.2896], ["O", 0.358, 0.1658, 0.3005], ["O", 0.7903, 0.0027, 0.5283], ["La", 0.967, 0.1667, 0.4626], ["Zr", 0.3643, 0.9561, 0.833], ["O", 0.8261, 0.0313, 0.2001], ["La", 0.6842, 0.2354, 0.7707], ["O", 0.2519, 0.5728, 0.6035], ["O", 0.0071, 0.3993, 0.4135], ["O", 0.5903, 0.1996, 0.3682], ["O", 0.1003, 0.7339, 0.559], ["O", 0.6976, 0.5881, 0.6737], ["La", 0.3621, 0.6375, 0.7991], ["O", 0.3517, 0.6897, 0.71], ["O", 0.5312, 0.3523, 0.7808], ["La", 0.2219, 0.8213, 0.706], ["Zr", 0.0671, 0.9364, 0.8366], ["O", 0.4679, 0.8514, 0.848], ["La", 0.0012, 0.5918, 0.8328], ["O", 0.067, 0.9869, 0.5336], ["O", 0.5055, 0.7534, 0.5615], ["O", 0.6073, 0.1365, 0.2499], ["O", 0.3842, 0.9025, 0.6292], ["Zr", 0.6978, 0.9249, 0.3745], ["O", 0.6817, 0.8173, 0.756], ["Zr", 0.7985, 0.1563, 0.2494], ["La", 0.608, 0.3495, 0.2925], ["La", 0.3602, 0.3635, 0.4196], ["O", 0.8082, 0.8815, 0.4317], ["O", 0.7646, 0.1236, 0.4159], ["La", 0.908, 0.0137, 0.722], ["La", 0.8228, 0.8553, 0.246], ["Zr", 0.5271, 0.1183, 0.6357], ["O", 0.9393, 0.2997, 0.5269], ["O", 0.5515, 0.8591, 0.4458], ["O", 0.8116, 0.9085, 0.6401], ["O", 0.6372, 0.5551, 0.2412], ["O", 0.3092, 0.5313, 0.3695], ["La", 0.9147, 0.7829, 0.5912], ["O", 0.3053, 0.4088, 0.8558], ["La", 0.1635, 0.4278, 0.687], ["Zr", 0.5161, 0.4146, 0.6627], ["O", 0.9983, 0.7013, 0.6692], ["La", 0.5621, 0.8063, 0.6612], ["O", 0.5408, 0.4681, 0.3579], ["O", 0.5013, 0.8336, 0.3398], ["O", 0.9107, 0.7425, 0.821], ["O", 0.0815, 0.2079, 0.6348], ["La", 0.7041, 0.6055, 0.776], ["La", 0.4831, 0.3126, 0.8721], ["O", 0.279, 0.1114, 0.8372], ["La", 0.0966, 0.4471, 0.3127], ["O", 0.3436, 0.9183, 0.5047], ["O", 0.8619, 0.2961, 0.3138], ["O", 0.9353, 0.3724, 0.6623], ["O", 0.0149, 0.7074, 0.4354], ["La", 0.7038, 0.924, 0.8457], ["O", 0.1213, 0.4801, 0.789], ["O", 0.4442, 0.4367, 0.5897], ["O", 0.7581, 0.6924, 0.5188], ["La", 0.3172, 0.7257, 0.4114], ["O", 0.0407, 0.9409, 0.2855], ["O", 0.1064, 0.2279, 0.7523], ["Zr", 0.6634, 0.8116, 0.5007], ["La", 0.5359, 0.0965, 0.4615], ["O", 0.5483, 0.1447, 0.8515], ["La", 0.1539, 0.9338, 0.4548], ["La", 0.7832, 0.6427, 0.4007], ["O", 0.6395, 0.3143, 0.6759], ["O", 0.7302, 0.4893, 0.8644], ["O", 0.4966, 0.5635, 0.48], ["O", 0.2476, 0.6219, 0.4985], ["O", 0.8119, 0.03, 0.3081], ["O", 0.9712, 0.3515, 0.2213], ["O", 0.1704, 0.8535, 0.8755], ["La", 0.623, 0.4353, 0.5265], ["Zr", 0.165, 0.1267, 0.3155], ["Zr", 0.8516, 0.4963, 0.6671], ["O", 0.3377, 0.9523, 0.397], ["La", 0.2307, 0.1835, 0.5732], ["La", 0.8557, 0.1615, 0.6012], ["O", 0.0914, 0.9602, 0.7528], ["O", 0.8188, 0.5135, 0.5842], ["O", 0.4219, 0.234, 0.4842], ["La", 0.484, 0.6137, 0.301], ["O", 0.8719, 0.3405, 0.8541], ["O", 0.7083, 0.7571, 0.3349], ["O", 0.6048, 0.1812, 0.5645], ["O", 0.2044, 0.7151, 0.3154], ["O", 0.2202, 0.3358, 0.5068], ["O", 0.5849, 0.6615, 0.8508], ["O", 0.8104, 0.1122, 0.7852], ["O", 0.146, 0.1316, 0.3988], ["O", 0.953, 0.0235, 0.8577], ["O", 0.6585, 0.0585, 0.6686], ["Zr", 0.2937, 0.7739, 0.5618], ["O", 0.7546, 0.416, 0.4566], ["O", 0.3746, 0.1835, 0.6491], ["La", 0.4144, 0.9835, 0.3078], ["O", 0.39, 0.4398, 0.7108], ["H", 0.1228, 0.7266, 0.3171], ["H", 0.0185, 0.3536, 0.1881], ["H", 0.6154, 0.5469, 0.2027], ["H", 0.5624, 0.8359, 0.2022], ["H", 0.8082, 0.3193, 0.8843], ["H", 0.753, 0.5607, 0.8917], ["H", 0.3089, 0.4369, 0.8934], ["H", 0.5589, 0.6332, 0.8882]]}, "structure_after_r2scan": {"lattice_angstrom": [[10.97, 0.0, 0.0], [-5.485, 9.5, 0.0], [0.0, 0.0, 24.534]], "sites_fractional": [["W", 0.1093, 0.6468, 0.0449], ["S", 0.7725, 0.312, 0.9822], ["S", 0.7761, 0.3125, 0.1101], ["W", 0.2735, 0.9777, 0.0459], ["S", 0.9412, 0.6451, 0.9812], ["S", 0.9429, 0.647, 0.1093], ["W", 0.107, 0.1453, 0.0449], ["S", 0.7741, 0.8126, 0.9811], ["S", 0.7755, 0.8138, 0.109], ["W", 0.2749, 0.4793, 0.0446], ["S", 0.9416, 0.1473, 0.9804], ["S", 0.9424, 0.1477, 0.1083], ["W", 0.4417, 0.8127, 0.0455], ["S", 0.1085, 0.4798, 0.9802], ["S", 0.109, 0.48, 0.1084], ["W", 0.4404, 0.3112, 0.0468], ["S", 0.1083, 0.979, 0.9811], ["S", 0.1065, 0.9789, 0.1095], ["W", 0.6072, 0.6466, 0.0459], ["S", 0.2754, 0.3105, 0.9818], ["S", 0.2727, 0.3123, 0.1097], ["W", 0.7761, 0.9808, 0.0452], ["S", 0.4419, 0.6468, 0.9809], ["S", 0.4394, 0.6444, 0.1093], ["W", 0.6083, 0.1454, 0.0464], ["S", 0.2765, 0.8135, 0.9815], ["S", 0.2748, 0.8118, 0.1099], ["W", 0.7753, 0.4792, 0.046], ["S", 0.4409, 0.1441, 0.9829], ["S", 0.4406, 0.1442, 0.1105], ["W", 0.9416, 0.8126, 0.0448], ["S", 0.6074, 0.4794, 0.9834], ["S", 0.6078, 0.4794, 0.1098], ["W", 0.9419, 0.3132, 0.0447], ["S", 0.6086, 0.9802, 0.9815], ["S", 0.6097, 0.9786, 0.1098], ["O", 0.8182, 0.5003, 0.3461], ["La", 0.9917, 0.5209, 0.5021], ["La", 0.3045, 0.1927, 0.7451], ["Zr", 0.3521, 0.5322, 0.5376], ["O", 0.42, 0.0387, 0.7531], ["Zr", 0.8106, 0.3284, 0.3864], ["O", 0.5692, 0.7533, 0.2201], ["O", 0.2344, 0.7707, 0.7925], ["La", 0.0479, 0.2752, 0.8338], ["O", 0.8437, 0.4927, 0.7541], ["O", 0.1923, 0.3102, 0.2861], ["O", 0.3681, 0.1717, 0.2976], ["O", 0.7877, 0.0032, 0.5276], ["La", 0.9713, 0.1603, 0.4618], ["Zr", 0.3713, 0.9628, 0.8336], ["O", 0.8194, 0.0215, 0.1979], ["La", 0.6876, 0.2364, 0.7684], ["O", 0.2579, 0.5756, 0.6023], ["O", 0.0138, 0.3977, 0.4085], ["O", 0.5963, 0.1993, 0.3664], ["O", 0.1064, 0.7396, 0.5567], ["O", 0.7046, 0.5918, 0.6727], ["La", 0.3684, 0.6447, 0.7982], ["O", 0.3583, 0.6965, 0.7094], ["O", 0.5365, 0.3558, 0.7826], ["La", 0.2313, 0.828, 0.7052], ["Zr", 0.0723, 0.9413, 0.8364], ["O", 0.4748, 0.8576, 0.8503], ["La", 0.0029, 0.5946, 0.829], ["O", 0.0681, 0.9945, 0.5308], ["O", 0.5096, 0.7555, 0.5601], ["O", 0.6112, 0.1325, 0.2461], ["O", 0.3896, 0.908, 0.6274], ["Zr", 0.7031, 0.9266, 0.3733], ["O", 0.6831, 0.8193, 0.7553], ["Zr", 0.8022, 0.1539, 0.2484], ["La", 0.6211, 0.3527, 0.2921], ["La", 0.3637, 0.3632, 0.4184], ["O", 0.815, 0.8859, 0.4311], ["O", 0.7719, 0.1248, 0.413], ["La", 0.919, 0.0221, 0.7189], ["La", 0.8294, 0.8525, 0.248], ["Zr", 0.5335, 0.1227, 0.6344], ["O", 0.9469, 0.3006, 0.5251], ["O", 0.5574, 0.8597, 0.4428], ["O", 0.8174, 0.9105, 0.6393], ["O", 0.6629, 0.567, 0.2412], ["O", 0.3146, 0.5327, 0.3676], ["La", 0.92, 0.7853, 0.5885], ["O", 0.309, 0.416, 0.8587], ["La", 0.1714, 0.4335, 0.6848], ["Zr", 0.522, 0.4191, 0.6606], ["O", 0.0087, 0.7041, 0.6682], ["La", 0.5687, 0.8109, 0.6588], ["O", 0.5469, 0.4692, 0.3569], ["O", 0.5099, 0.8374, 0.3356], ["O", 0.9105, 0.7495, 0.8217], ["O", 0.0873, 0.209, 0.6353], ["La", 0.7053, 0.6076, 0.7741], ["La", 0.4888, 0.3175, 0.8714], ["O", 0.2856, 0.116, 0.8371], ["La", 0.1006, 0.4474, 0.3114], ["O", 0.351, 0.9191, 0.5026], ["O", 0.8581, 0.3073, 0.3076], ["O", 0.9406, 0.3757, 0.6632], ["O", 0.0219, 0.7082, 0.4341], ["La", 0.7114, 0.9249, 0.8417], ["O", 0.1278, 0.4868, 0.7875], ["O", 0.4494, 0.4404, 0.5883], ["O", 0.7636, 0.6934, 0.5167], ["La", 0.3215, 0.727, 0.4094], ["O", 0.0577, 0.9509, 0.2775], ["O", 0.1162, 0.2349, 0.7517], ["Zr", 0.6668, 0.8124, 0.4991], ["La", 0.5433, 0.0984, 0.4601], ["O", 0.5569, 0.1512, 0.8535], ["La", 0.1601, 0.9354, 0.4539], ["La", 0.7879, 0.6442, 0.402], ["O", 0.6445, 0.3187, 0.6754], ["O", 0.7388, 0.4954, 0.8681], ["O", 0.5015, 0.5663, 0.4787], ["O", 0.2518, 0.6236, 0.4971], ["O", 0.8241, 0.0358, 0.307], ["O", 0.988, 0.3324, 0.2173], ["O", 0.1761, 0.8615, 0.878], ["La", 0.6276, 0.4336, 0.5253], ["Zr", 0.1762, 0.1333, 0.3118], ["Zr", 0.8585, 0.5011, 0.6657], ["O", 0.3422, 0.9537, 0.3948], ["La", 0.2372, 0.1861, 0.5711], ["La", 0.8624, 0.1662, 0.5997], ["O", 0.0974, 0.9649, 0.7523], ["O", 0.8258, 0.516, 0.5835], ["O", 0.4246, 0.2337, 0.4837], ["La", 0.4896, 0.6115, 0.301], ["O", 0.8874, 0.3512, 0.8602], ["O", 0.7164, 0.7607, 0.3344], ["O", 0.6111, 0.1891, 0.5636], ["O", 0.2091, 0.7121, 0.3121], ["O", 0.2258, 0.3377, 0.5056], ["O", 0.5885, 0.6606, 0.8512], ["O", 0.8192, 0.119, 0.7851], ["O", 0.1523, 0.1324, 0.395], ["O", 0.9627, 0.0303, 0.8611], ["O", 0.6648, 0.0641, 0.6681], ["Zr", 0.2989, 0.7763, 0.5603], ["O", 0.7593, 0.4112, 0.4558], ["O", 0.3801, 0.187, 0.6487], ["La", 0.4169, 0.9847, 0.306], ["O", 0.4023, 0.4481, 0.7105], ["H", 0.1276, 0.7246, 0.314], ["H", 0.0514, 0.3051, 0.2011], ["H", 0.6289, 0.5631, 0.2046], ["H", 0.5732, 0.838, 0.2071], ["H", 0.8058, 0.3292, 0.882], ["H", 0.7632, 0.5829, 0.8861], ["H", 0.3169, 0.4539, 0.895], ["H", 0.5582, 0.6319, 0.8882]]}, "definitions": "The barrier for holes is the channel's valence edge less the insulator's, and that for electrons is the insulator's conduction edge less the channel's. By our own rule, the glass's valence edge passes over one filled level for every 20 anions, which in oxides usually puts it 0.2 to 0.7 eV under the highest, and with nitrogen can put it further. Its conduction edge passes over up to as many empty levels that are spread over fewer than ten atoms.", "notes_on_the_results": {"caveats": ["Half or more of this design's stacks partly crystallised, so its mean barriers aren't those of a wholly amorphous insulator."]}, "run_times": ["r²SCAN and HSE06 on the channel in our DFT code, 2 runs (3 to 12 atoms): 22 to 28 s each on 16 vCPUs (AMD EPYC, Intel Xeon).", "melt, quench and vibrations of the glass with PET-MAD, 6 runs (98 atoms): 1,840 to 1,894 s each on 4 vCPUs (AMD EPYC).", "r²SCAN relaxation of the glass in our DFT code, 6 runs (98 atoms): 285 to 915 s each on 16 vCPUs (AMD EPYC, Intel Xeon).", "levels of the glass in our DFT code, once with HSE06 and twice with dielectric-dependent PBE0, 6 runs (98 atoms): 290 to 583 s each on 16 vCPUs (AMD EPYC).", "melt and quench of the film with PET-MAD, 16 runs (118 atoms): 759 to 1,712 s each on 4 vCPUs (AMD EPYC, Intel Xeon).", "relaxation of the sheet on the film with PET-MAD and D3, 16 runs (154 atoms): 319 to 630 s each on 4 vCPUs (AMD EPYC, Intel Xeon).", "r²SCAN+rVV10 relaxation of the stack in our DFT code, 16 runs (154 atoms): 95 to 404 s each on 16 vCPUs (AMD EPYC, Intel Xeon)."]}